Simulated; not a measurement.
{"formula": "SrTeO3", "space_group": "C2", "property": "elastic stiffness", "method": {"name": "r²SCAN, from the stresses under strains of about 1% with the atoms relaxed, at 0 K", "program": "dft", "known_error": "In our tests of r²SCAN on semiconductors and insulators without moments, the bulk modulus was typically 6% from the measured one (167 crystals), and the shear modulus 4%, mostly too high (57)."}, "notes": ["The constants are the independent ones, in Voigt's notation, with x along a and y in the plane of a and b.", "The first three moduli are a polycrystal's, as Hill's means of Reuss's and Voigt's bounds, and they give the sound speeds and the Debye temperature. The hydrostatic bulk modulus is a single crystal's, in the limit of zero pressure. The minimum conductivity is Cahill's estimate of what vibrations alone would carry in the same solid fully disordered, at high temperature, and isn't the crystal's.", "An elastically stable crystal can still have unstable vibrations.", "The values leave out spin–orbit coupling.", "The remaining notes are on the crystal's structure and ground state.", "The gap in r²SCAN is typically 20 to 30% too narrow, by our tests."], "values": {"bulk_modulus_GPa": 37.3, "shear_modulus_GPa": 19.0, "young_modulus_GPa": 48.7, "poisson_ratio": 0.28, "elastically_stable": true, "elastic_constants_GPa": {"C11": 63.3, "C12": 21.7, "C13": 23.9, "C22": 87.6, "C23": 26.8, "C33": 48.7, "C44": 18.9, "C55": 15.9, "C66": 21.1, "C15": 2.1, "C25": -2.1, "C35": 3.2, "C46": 2.4}, "density_g_per_cm3": 4.84, "hydrostatic_bulk_modulus_GPa": 36.2, "bulk_modulus_bounds_GPa": [36.2, 38.3], "shear_modulus_bounds_GPa": [18.3, 19.7], "universal_anisotropy_index": 0.43, "bulk_over_shear_modulus": 1.96, "young_moduli_along_x_y_z_GPa": [50.5, 70.4, 34.8], "linear_compressibilities_along_x_y_z_per_TPa": [9.09, 4.93, 13.6], "longitudinal_sound_speed_km_per_s": 3.59, "transverse_sound_speed_km_per_s": 1.98, "mean_sound_speed_km_per_s": 2.21, "debye_temperature_K": 250, "minimum_lattice_thermal_conductivity_W_per_m_K": 0.61}, "measured": ["Measured on SrTeO3 (phase not stated): density 4.82 g/cm³."], "structure": {"cell": {"a": 28.215, "b": 5.914, "c": 15.323, "beta": 122.08}, "sites": [["Sr", "2a", 0, 0, 0], ["Sr", "2b", 0, 0.4919, 0.5], ["Sr", "4c", 0.1225, 0.0124, 0.6065], ["Sr", "4c", 0.1228, 0.5389, 0.4174], ["Sr", "4c", 0.1271, 0.5298, 0.1571], ["Sr", "4c", 0.2443, 0.0556, 0.2805], ["Sr", "4c", 0.2471, 0.5631, 0.1111], ["Te", "4c", 0.0069, 0.0303, 0.3493], ["Te", "4c", 0.0212, 0.5263, 0.8523], ["Te", "4c", 0.1132, 0.0389, 0.2773], ["Te", "4c", 0.1471, 0.5556, 0.781], ["Te", "4c", 0.1495, 0.0143, 0.0018], ["Te", "4c", 0.2372, 0.0475, 0.5814], ["O", "4c", 0.0189, 0.2297, 0.8868], ["O", "4c", 0.0437, 0.1339, 0.6178], ["O", "4c", 0.0468, 0.7902, 0.4393], ["O", "4c", 0.0505, 0.6689, 0.9791], ["O", "4c", 0.0549, 0.6074, 0.2143], ["O", "4c", 0.0608, 0.2531, 0.427], ["O", "4c", 0.0859, 0.6351, 0.6547], ["O", "4c", 0.0965, 0.0949, 0.1446], ["O", "4c", 0.1621, 0.2843, 0.3377], ["O", "4c", 0.1679, 0.8157, 0.3155], ["O", "4c", 0.1705, 0.2938, 0.0679], ["O", "4c", 0.176, 0.3026, 0.7522], ["O", "4c", 0.1794, 0.8306, 0.1185], ["O", "4c", 0.1831, 0.8185, 0.5459], ["O", "4c", 0.1925, 0.2946, 0.5705], ["O", "4c", 0.1939, 0.7618, 0.7707], ["O", "4c", 0.2094, 0.953, 0.985], ["O", "4c", 0.233, 0.497, 0.2783]], "relaxed_in": "r²SCAN", "starting_structure": "a measured one from the Crystallography Open Database"}, "ground_state": {"method": "r²SCAN", "program": "dft", "energy_above_hull_meV_per_atom": 0, "magnetic_order": "none"}, "run_times": {"this_property": ["r²SCAN relaxation in a fixed cell for the elastic constants, 9 runs (60 atoms, 24 k-points): from 75 s to 3.1 min (both of those: 6 steps) on 16 vCPUs, summing to 17 min."]}}